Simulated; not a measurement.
{"formula": "TiNbPd", "space_group": "P4/nmm", "property": "electric field gradients and quadrupole couplings", "method": {"name": "r²SCAN", "program": "our DFT code", "known_error": "In our tests on 74 crystals, 83 quadrupole couplings of various elements lay typically 10% from the measured ones, and within 25% four times in five, though small ones can be far off."}, "notes": ["The gradients are for atoms at rest. Vzz is the tensor's principal value of largest size. A coupling is the size of eQVzz/h, for the isotope's tabulated quadrupole moment Q (Stone, IAEA, INDC(NDS)-0833, 2021).", "The gradient at Pd is what is left of large parts that cancel. In our repeats of gradients over 0.3 × 10²¹ V/m² that passed our other checks, our DFT code's and VASP's sizes differed by over a quarter at 3 of 36 sites of Pd and 12 of 55 of Pt."], "caution": "Some of these results are doubtful; see the notes after them.", "values": {"sites": {"Ti": {"Vzz_1e21_V_per_m2": -0.38, "asymmetry": 0.0, "isotope": "49Ti", "quadrupole_coupling_size_MHz": 2.24, "highest_NQR_line_MHz": 0.48}, "Nb": {"Vzz_1e21_V_per_m2": 5.3, "asymmetry": 0.0, "Vzz_axis": "along c (towards a neighbouring Pd)", "isotope": "93Nb", "quadrupole_coupling_size_MHz": 41.0, "highest_NQR_line_MHz": 6.83}, "Pd": {"Vzz_1e21_V_per_m2": -6.01, "asymmetry": 0.0, "isotope": "105Pd", "quadrupole_coupling_size_MHz": 95.8, "highest_NQR_line_MHz": 28.7}}}, "structure": {"origin_choice": 2, "cell": {"a": 3.289, "c": 9.105}, "sites": [["Ti", "2c", 0.25, 0.25, 0.2317], ["Nb", "2c", 0.25, 0.25, 0.5801], ["Pd", "2c", 0.25, 0.25, 0.9104]], "relaxed_in": "r²SCAN", "starting_structure": "a calculated one from the Alexandria database"}, "ground_state": {"method": "r²SCAN", "program": "our DFT code", "energy_above_hull_meV_per_atom": 16, "magnetic_order": "none"}, "notes_on_the_results": {"notes": ["By Löwdin's projections, Nb's d orbitals hold 4.49 electrons, and dxy + dx²−y² − (dxz + dyz)/2 − dz² is +0.08, with z along the axis of Vzz. These counts move charge from anions to cations, so they compare only between sites with like neighbours, and to about 0.03 electron. A positive imbalance makes Vzz more positive, but uneven p orbitals, which aren't counted, often outweigh it.", "At Ti and Pd, a coarser mesh of k-points may change the gradient by up to a quarter, or by 0.04 × 10²¹ V/m² where it is small."]}, "run_times": {"this_property": ["Our DFT code, r²SCAN single point with electric field gradients (6 atoms, 3,888 k-points): 12 s on 16 vCPUs (AMD EPYC).", "Our DFT code, r²SCAN single point with electric field gradients (6 atoms, 1,960 k-points): 18 s on 4 vCPUs (AMD EPYC).", "Our DFT code, r²SCAN single point (6 atoms, 864 k-points): 15 s on 4 vCPUs (AMD EPYC).", "Together these used 5.4 vCPU-minutes."]}}